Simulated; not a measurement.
{"formula": "AgI", "space_group": "P6_3mc", "property": "the elastic constants, and the bulk, shear and Young's moduli", "method": {"name": "small strains, starting from the crystal as relaxed in vdW-DF2", "program": "VASP 6.6.1", "run_in": "vdW-DF2", "as_run": ["VASP strained the relaxed crystal, in vdW-DF2."], "in_general": "The cell is strained slightly along each independent direction, its atoms are relaxed, and the elastic constants are read from the stresses, in the ground state's own method and magnetic order. The moduli are Hill's means for a dense polycrystal at 0 K. They say how a perfect crystal gives at first, and nothing of when it yields or breaks. Our DFT code, VASP or ABINIT gives the forces and stresses, and our own scripts fit the constants to them. Outside our DFT code they also relax the atoms, and they correct VASP's stress for its cutoff."}, "notes": ["VASP strained the relaxed crystal, in vdW-DF2."], "structure": {"cell": {"a": 4.832, "c": 7.952}, "sites": [["Ag", "2b", "1/3", "2/3", 0], ["I", "2b", "1/3", "2/3", 0.3726]], "relaxed_in": "vdW-DF2", "starting_structure": "a measured one from the Crystallography Open Database"}, "values": {"bulk_modulus_in_GPa": 22, "shear_modulus_in_GPa": 4, "Young's_modulus_in_GPa": 11}, "notes_on_the_results": {"notes": ["Elastic constants in GPa (atoms relaxed under strains of about 1%, x along a and y in the plane of a and b): C₁₁ = 26.7, C₁₂ = 19.6, C₁₃ = 17.7, C₃₃ = 32.5, C₄₄ = 3.2.", "A polycrystal, by Hill's mean: bulk modulus 21.7 GPa, shear modulus 3.9 GPa, Young's modulus 11.1 GPa, Poisson's ratio 0.42."]}, "run_times": {"this_calculation": ["The learned potential PET-OMat, finite-difference Hessian to precondition DFT's relaxation, 5 runs (4 atoms): 8 to 9 s each on 4 vCPUs (Intel Xeon), summing to 44 s.", "VASP, vdW-DF2 relaxation in a fixed cell for the elastic constants, 5 runs (4 atoms, 144 k-points): from 59 s (2 steps) to 6.4 min (5 steps) on 16 vCPUs, summing to 13 min.", "Together these used 3.6 vCPU-hours."]}}